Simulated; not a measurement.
{"formula": "Nb5Ge3", "space_group": "I4/mcm", "property": "shifts of the vibrations at Γ with pressure", "method": {"name": "harmonic modes at Γ, from force constants by perturbation theory in r²SCAN, in cells with 2% less and more volume, with the shape and atoms relaxed", "program": "The DFT code, with our own scripts for the modes and their slopes", "known_error": "In our only test on a metal, Sb, the slope was nearly twice the measured one, while in 14 insulators without moments, half of 62 measured slopes, all under 10 cm⁻¹ per GPa, were met within 0.4."}, "notes": ["A Grüneisen parameter is −d ln ν/d ln V, and a slope is that times the frequency over the bulk modulus, both at zero pressure and 0 K.", "In our tests, two codes' Grüneisen parameters differed by up to 0.15 for lines above 170 cm⁻¹, and mostly by up to 0.4 for those from 90 to 150, and none under 90 was compared. For a line near 90 cm⁻¹ that pressure softens fast, they were −5.9 and −4.4.", "The k-points can move a metal's low modes far: in our tests a denser mesh raised one by half in one metal, and made a large imaginary one real in another."], "caution": "Some of these results are doubtful; see the notes after them.", "structure": {"cell": {"a": 10.188, "c": 5.138}, "sites": [["Nb", "4b", 0, 0.5, 0.25], ["Nb", "16k", 0.0758, 0.2222, 0], ["Ge", "4a", 0, 0, 0.25], ["Ge", "8h", 0.1654, 0.6654, 0]], "relaxed_in": "r²SCAN", "starting_structure": "a calculated one from the Materials Project"}, "values": {"highest_mode_slope_cm-1_per_GPa": 2.9, "highest_mode_gruneisen_parameter": 1.68, "least_gruneisen_parameter_of_modes_from_50_cm-1": 1.2, "modes": [{"frequency_cm-1": 89, "symmetry": "Eg", "allowed_in": "Raman", "gruneisen_parameter": 1.6, "slope_cm-1_per_GPa": 0.7, "kinetic_energy_and_motion": "Nb 54%, Ge 46%"}, {"frequency_cm-1": 109, "symmetry": "B1g", "allowed_in": "Raman", "gruneisen_parameter": 1.2, "slope_cm-1_per_GPa": 0.7, "kinetic_energy_and_motion": "Nb 57%, Ge 43%"}, {"frequency_cm-1": 122, "symmetry": "B1u", "allowed_in": "neither Raman nor infrared", "gruneisen_parameter": 2.0, "slope_cm-1_per_GPa": 1.3, "kinetic_energy_and_motion": "Ge 71%, Nb 29%"}, {"frequency_cm-1": 124, "symmetry": "Eu", "allowed_in": "infrared", "gruneisen_parameter": 1.4, "slope_cm-1_per_GPa": 0.9, "kinetic_energy_and_motion": "Nb 60%, Ge 40%"}, {"frequency_cm-1": 132, "symmetry": "A2u", "allowed_in": "infrared", "gruneisen_parameter": 2.3, "slope_cm-1_per_GPa": 1.6, "kinetic_energy_and_motion": "Ge 50%, Nb 50%"}, {"frequency_cm-1": 135, "symmetry": "Eg", "allowed_in": "Raman", "gruneisen_parameter": 2.4, "slope_cm-1_per_GPa": 1.7, "kinetic_energy_and_motion": "Nb 94%"}, {"frequency_cm-1": 157, "symmetry": "Eg", "allowed_in": "Raman", "gruneisen_parameter": 2.5, "slope_cm-1_per_GPa": 2.1, "kinetic_energy_and_motion": "Ge 55%, Nb 45%; stretches Nb–Ge"}, {"frequency_cm-1": 158, "symmetry": "Eu", "allowed_in": "infrared", "gruneisen_parameter": 1.7, "slope_cm-1_per_GPa": 1.4, "kinetic_energy_and_motion": "Nb 66%, Ge 34%"}, {"frequency_cm-1": 163, "symmetry": "A2g", "allowed_in": "neither Raman nor infrared", "gruneisen_parameter": 1.6, "slope_cm-1_per_GPa": 1.4, "kinetic_energy_and_motion": "Nb 85%"}, {"frequency_cm-1": 163, "symmetry": "A1u", "allowed_in": "neither Raman nor infrared", "gruneisen_parameter": 3.4, "slope_cm-1_per_GPa": 3.0, "kinetic_energy_and_motion": "Nb 100%"}, {"frequency_cm-1": 163, "symmetry": "A1g", "allowed_in": "Raman", "gruneisen_parameter": 1.4, "slope_cm-1_per_GPa": 1.2, "kinetic_energy_and_motion": "Nb 62%, Ge 38%"}, {"frequency_cm-1": 164, "symmetry": "B2u", "allowed_in": "neither Raman nor infrared", "gruneisen_parameter": 1.7, "slope_cm-1_per_GPa": 1.5, "kinetic_energy_and_motion": "Nb 100%"}, {"frequency_cm-1": 168, "symmetry": "A2u", "allowed_in": "infrared", "gruneisen_parameter": 1.7, "slope_cm-1_per_GPa": 1.5, "kinetic_energy_and_motion": "Nb 55%, Ge 45%; stretches Nb–Ge"}, {"frequency_cm-1": 168, "symmetry": "A2g", "allowed_in": "neither Raman nor infrared", "gruneisen_parameter": 1.6, "slope_cm-1_per_GPa": 1.5, "kinetic_energy_and_motion": "Nb 76%, Ge 24%"}, {"frequency_cm-1": 172, "symmetry": "B2g", "allowed_in": "Raman", "gruneisen_parameter": 1.95, "slope_cm-1_per_GPa": 1.8, "kinetic_energy_and_motion": "Nb 71%, Ge 29%"}, {"frequency_cm-1": 181, "symmetry": "B1g", "allowed_in": "Raman", "gruneisen_parameter": 1.6, "slope_cm-1_per_GPa": 1.5, "kinetic_energy_and_motion": "Nb 93%"}, {"frequency_cm-1": 182, "symmetry": "B2g", "allowed_in": "Raman", "gruneisen_parameter": 2.07, "slope_cm-1_per_GPa": 2.0, "kinetic_energy_and_motion": "Nb 100%"}, {"frequency_cm-1": 182, "symmetry": "B1u", "allowed_in": "neither Raman nor infrared", "gruneisen_parameter": 2.77, "slope_cm-1_per_GPa": 2.7, "kinetic_energy_and_motion": "Nb 71%, Ge 29%; stretches Nb–Ge"}, {"frequency_cm-1": 184, "symmetry": "A2u", "allowed_in": "infrared", "gruneisen_parameter": 1.58, "slope_cm-1_per_GPa": 1.6, "kinetic_energy_and_motion": "Ge 72%, Nb 28%"}, {"frequency_cm-1": 191, "symmetry": "Eu", "allowed_in": "infrared", "gruneisen_parameter": 2.09, "slope_cm-1_per_GPa": 2.1, "kinetic_energy_and_motion": "Nb 99%"}, {"frequency_cm-1": 197, "symmetry": "A1g", "allowed_in": "Raman", "gruneisen_parameter": 2.1, "slope_cm-1_per_GPa": 2.2, "kinetic_energy_and_motion": "Nb 95%"}, {"frequency_cm-1": 208, "symmetry": "Eg", "allowed_in": "Raman", "gruneisen_parameter": 1.22, "slope_cm-1_per_GPa": 1.4, "kinetic_energy_and_motion": "Nb 80%, Ge 20%"}, {"frequency_cm-1": 211, "symmetry": "Eu", "allowed_in": "infrared", "gruneisen_parameter": 1.75, "slope_cm-1_per_GPa": 2.0, "kinetic_energy_and_motion": "Nb 99%"}, {"frequency_cm-1": 220, "symmetry": "A2g", "allowed_in": "neither Raman nor infrared", "gruneisen_parameter": 1.34, "slope_cm-1_per_GPa": 1.6, "kinetic_energy_and_motion": "Ge 77%, Nb 23%; stretches Nb–Ge"}, {"frequency_cm-1": 232, "symmetry": "B2g", "allowed_in": "Raman", "gruneisen_parameter": 1.87, "slope_cm-1_per_GPa": 2.3, "kinetic_energy_and_motion": "Ge 58%, Nb 42%"}, {"frequency_cm-1": 235, "symmetry": "Eg", "allowed_in": "Raman", "gruneisen_parameter": 1.81, "slope_cm-1_per_GPa": 2.3, "kinetic_energy_and_motion": "Ge 73%, Nb 27%; stretches Nb–Ge"}, {"frequency_cm-1": 244, "symmetry": "Eu", "allowed_in": "infrared", "gruneisen_parameter": 1.55, "slope_cm-1_per_GPa": 2.0, "kinetic_energy_and_motion": "Ge 65%, Nb 35%; stretches Nb–Ge"}, {"frequency_cm-1": 257, "symmetry": "Eu", "allowed_in": "infrared", "gruneisen_parameter": 1.69, "slope_cm-1_per_GPa": 2.3, "kinetic_energy_and_motion": "Ge 68%, Nb 32%; stretches Nb–Ge"}, {"frequency_cm-1": 265, "symmetry": "B1g", "allowed_in": "Raman", "gruneisen_parameter": 1.63, "slope_cm-1_per_GPa": 2.3, "kinetic_energy_and_motion": "Ge 50%, Nb 50%; stretches Nb–Ge"}, {"frequency_cm-1": 271, "symmetry": "A1g", "allowed_in": "Raman", "gruneisen_parameter": 1.81, "slope_cm-1_per_GPa": 2.6, "kinetic_energy_and_motion": "Ge 57%, Nb 43%; stretches Nb–Ge"}, {"frequency_cm-1": 277, "symmetry": "Eu", "allowed_in": "infrared", "gruneisen_parameter": 1.69, "slope_cm-1_per_GPa": 2.5, "kinetic_energy_and_motion": "Ge 59%, Nb 41%; stretches Nb–Ge"}, {"frequency_cm-1": 297, "symmetry": "A2g", "allowed_in": "neither Raman nor infrared", "gruneisen_parameter": 1.91, "slope_cm-1_per_GPa": 3.0, "kinetic_energy_and_motion": "Ge 84%, Nb 16%; stretches Ge–Ge and Nb–Ge"}, {"frequency_cm-1": 321, "symmetry": "B2g", "allowed_in": "Raman", "gruneisen_parameter": 1.68, "slope_cm-1_per_GPa": 2.9, "kinetic_energy_and_motion": "Nb 86%"}], "bulk_modulus_GPa": 188, "percent_change_of_axes_for_1_percent_of_volume": {"a": 0.3, "c": 0.4}}, "ground_state": {"method": "r²SCAN", "program": "dft", "energy_above_hull_meV_per_atom": 13, "magnetic_order": "none"}, "notes_on_the_results": {"notes": ["If it's really a metal, free electrons largely hide the infrared lines.", "A separate calculation of its harmonic spectrum, by frozen waves, found no imaginary mode at its own wavevectors.", "The remaining notes are on the crystal's structure and ground state.", "The crystal lies 13 meV per atom above another structure of this formula, one from Alexandria in space group I4/mcm too but with its atoms arranged differently."]}, "run_times": {"this_property": ["r²SCAN relaxation in a fixed cell, 5 runs (16 atoms, 320 k-points): from 13 s (1 step) to 23 s (3 steps) on 16 vCPUs (AMD EPYC), summing to 87 s.", "r²SCAN DFPT Γ-point phonons with their ground state, 3 runs (16 atoms, 320 k-points): 23 to 28 min each on 16 vCPUs (AMD EPYC), summing to 76 min.", "Together these used 21 vCPU-hours."]}}